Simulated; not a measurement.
{"formula": "BaMnF6", "space_group": "R-3m", "property": "magnetic ordering temperature, exchange couplings and magnons", "method": {"name": "r²SCAN+U (U = 1.7 eV on Mn) fit to collinear orders' energies, with a classical Monte Carlo", "program": "The DFT code and UppASD 6.0.2", "known_error": "On oxides and fluorides with a U it was mostly too low, and came within a quarter of the measured ordering temperature for 7 of 9 in our first test but only 1 of 11 in a second, where it gave 0.1 to 2 times the measured one, and it was far too high for a ferromagnetic iodide."}, "notes": ["These values belong to the calculated collinear order, which may well not be the real one, and another order would have others.", "The couplings are from the energies of collinear orders, with the relaxed crystal held. 16 runs were made, in cells of up to 32 atoms. The k-meshes have 20 to 50 points.", "The model leaves out anisotropy, which can hold a collinear order against a small gain.", "The Curie–Weiss temperature is much rougher than an ordering temperature, and can have the wrong sign where couplings compete.", "A coupling's neighbours are the number of such pairs that an atom of its first site has, on average.", "With the same couplings, quantum spins S would have mean-field and Curie–Weiss temperatures (S + 1)/S times as large as these classical ones.", "With a U the couplings and magnons may still be too strong. Classical spins order too low, which can hide that in the temperature.", "The remaining notes are on the crystal's structure and ground state.", "In our tests on five chlorides and bromides, the gap in r²SCAN with a U was up to 1.5 eV too narrow. We have tested no fluoride, whose gap may be several eV too narrow.", "r²SCAN+U can choose the wrong magnetic order, or give one to a crystal that really has none."], "caution": "Some of these results are doubtful; see the notes after them.", "structure": {"cell": {"a": 7.348, "c": 7.07}, "sites": [["Ba", "3a", 0, 0, 0], ["Mn", "3b", 0, 0, 0.5], ["F", "18h", 0.114, 0.886, 0.6533]], "relaxed_in": "r²SCAN+U (U = 1.7 eV on Mn)", "starting_structure": "a calculated one, made by putting other elements into a structure from the Materials Project or the Crystallography Open Database and relaxing it with the learned potential PET-OMat"}, "values": {"curie_temperature_K": null, "mean_field_temperature_K": null, "curie_weiss_temperature_K": -1.2, "model_keeps_the_order": false, "magnon_bandwidth_meV": null, "mean_spins_with_what_they_induce_μB": {"Mn": 3.0}, "chief_couplings": [{"pair": "Mn–Mn", "distance_Å": 4.85, "neighbours": 6, "J_meV": -0.04}, {"pair": "Mn–Mn", "distance_Å": 6.34, "neighbours": 6, "J_meV": -0.01}, {"pair": "Mn–Mn", "distance_Å": 7.07, "neighbours": 2, "J_meV": -0.01}, {"pair": "Mn–Mn", "distance_Å": 8.81, "neighbours": 6, "J_meV": 0.0}]}, "ground_state": {"method": "r²SCAN+U", "program": "dft", "energy_above_hull_meV_per_atom": 0, "magnetic_order": "ferromagnetic", "kind_of_order_is_decided_in_this_method": false}, "notes_on_the_results": {"notes": ["They are fitted to E = −Σ J e·e over pairs of unit vectors, so a positive J favours parallel spins. There are 5 couplings, out to 8.8 Å, which take in those of longer bonds. Of the couplings, 1 is too small to tell from none, and taken as none. The fit misses the energies by 0.00 meV per spin, where those energies span 0.25 meV per spin. One of the orders lies 0.25 meV per spin below the calculated order.", "All of one atom's couplings add up to: Mn −0.31 meV.", "Cooled in UppASD, the model ends in another collinear order, 0.25 meV per spin below this order. In that state the Mn–Mn pairs at 4.85 Å that are parallel in this order have a mean cosine of −1.00, and the Mn–Mn pairs at 7.07 Å that are parallel in this order have a mean cosine of −1.00.", "In a classical Monte Carlo (UppASD) the cooled state orders at 0.48 K, against 0.72 K in mean field. Since that state isn't the collinear order that was calculated, neither of its temperatures is given as a value.", "The remaining notes are on the crystal's structure and ground state.", "Learned potentials relaxed some other structures of this formula and put them higher, and DFT didn't calculate them, so one may still be lower.", "The magnetic order is undecided, since the lowest states are too close to rank with confidence.", "The gap depends on the order: in r²SCAN+U and on the same k-points, another state, with opposed spins and no net moment, has a gap that is 0.19 eV wider."]}, "run_times": {"this_property": ["r²SCAN+U single point, 8 runs (spin-polarised): from 11 s (16 atoms, 50 k-points) to 47 s (32 atoms, 25 k-points) on 4 vCPUs, summing to 2.5 min.", "r²SCAN+U single point, 8 runs (32 atoms, spin-polarised): from 6 s (24 k-points) to 23 s (20 k-points) on 16 vCPUs, summing to 1.8 min.", "UppASD, classical Heisenberg Monte Carlo temperature scan with the model's ground state (1 spin and 10 couplings per cell, supercells of some thousands of spins): 39 s on 16 vCPUs (AMD EPYC).", "Together these used 49 vCPU-minutes."]}}